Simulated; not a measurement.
{"formula": "CeZr2N4", "space_group": "R-3m", "property": "effective masses", "method": {"name": "r²SCAN without spin–orbit coupling or phonons, as the bare bands' conductivity masses, averaged over each edge's carriers at 300 K", "program": "The DFT code and BoltzTraP2 26.3.1"}, "notes": ["A carrier's mass is the harmonic mean over directions.", "The distance to the next band is the least at one k-point, among the states within 0.1 eV of the edge.", "Coordinates of k are in the reciprocal axes of the conventional cell.", "The remaining notes are on the crystal's structure and ground state.", "The gap in r²SCAN is typically 20 to 30% too narrow, by our tests."], "caution": "Some of these results are doubtful; see the notes after them.", "values": {"electron_mass_mₑ": 13, "electron_masses_by_direction_mₑ": {"in the ab plane": 10, "along c": 31}, "electron_density_of_states_mass_mₑ": 13, "effective_density_of_conduction_states_at_300_K_per_cm3": 1.1e+21, "conduction_bottom_at": "Γ", "distance_to_the_next_conduction_band_eV": 0.15, "hole_mass_mₑ": 0.77, "hole_masses_by_direction_mₑ": {"in the ab plane": 0.73, "along c": 0.84}, "hole_density_of_states_mass_mₑ": 0.72, "effective_density_of_valence_states_at_300_K_per_cm3": 1.5e+19, "valence_top_at": "Γ", "distance_to_the_next_valence_band_eV": 1.02}, "structure": {"cell": {"a": 3.573, "c": 25.105}, "sites": [["Ce", "3a", 0, 0, 0], ["Zr", "6c", 0, 0, 0.2193], ["N", "6c", 0, 0, 0.1315], ["N", "6c", 0, 0, 0.3817]], "relaxed_in": "r²SCAN", "starting_structure": "a calculated one, made by putting other elements into a structure from the Materials Project or the Crystallography Open Database and relaxing it with the learned potential PET-OMat"}, "ground_state": {"method": "r²SCAN", "program": "dft", "energy_above_hull_meV_per_atom": 41, "magnetic_order": "none"}, "notes_on_the_results": {"notes": ["HSE06 puts the conduction bottom near k = (0.33, 0.34, 0.5), so the electrons' masses may differ from these.", "The gap of these bands, 1.19 eV, is well under HSE06's with spin–orbit coupling, 2.15, so their edges may be other states than the real ones, or have other shapes.", "The conduction band may be cerium's 4f, which r²SCAN misplaces.", "The remaining notes are on the crystal's structure and ground state.", "The crystal lies 41 meV per atom above another structure of this formula, one from Alexandria in space group Cmcm."], "on_the_method": {"known_error": "We have no test on bands as narrow as its electrons', whose masses depend strongly on the functional, and whose real carriers often hop as small polarons."}}, "run_times": {"this_property": ["r²SCAN single point with band energies, 5 runs (7 atoms, 100 k-points): from 10 s (bands at 80 k-points) to 22 s (bands at 320 k-points) on 4 vCPUs (Intel Xeon), summing to 79 s.", "BoltzTraP2, band interpolation and Boltzmann transport (7 atoms, 7 bands, 488 irreducible k-points): 12 s on 4 vCPUs (AMD EPYC).", "Together these used 6.1 vCPU-minutes."]}}